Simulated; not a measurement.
{"formula": "SrPd2", "space_group": "Fd-3m", "property": "optical response and colour of a metal", "method": {"name": "r²SCAN", "program": "dft", "known_error": "In our tests on 21 metals, its reflectance near 633 nm missed the measured one by 4 percentage points in the median, but by 19 to 28 in copper, TiN and AuAl₂, and in an earlier test by 38 in VN."}, "notes": ["The spectrum is that of independent particles, without local fields or spin–orbit coupling. The free electrons' damping isn't calculated, but taken as 0.1 eV. The transitions between bands are smeared by 0.1 eV, and their lifetimes, which would smooth peaks and dips, are left out.", "A reflectance is a flat surface's at normal incidence, and the colour is that of its mirror reflection in daylight. They and ε are means over polarisations. The film is free-standing and has that mean ε, and the sunlight is AM1.5G. The sphere is far smaller than the wavelength, and a value for a range is a mean over photon energy. The dip is the lowest clear local minimum from 390 to 750 nm, and its place is only rough.", "The lowest plasmon is taken as the first energy at which ε₁ rises through zero with an ε₂ under 2, or under 5 if that zero is sharp. The strongest peak of energy loss can lie far higher. Over 8 eV ε₁ often grazes zero, so the plasmon can be many eV wide, and another zero could have counted. Its energy hasn't been tested against measurement."], "structure": {"origin_choice": 2, "cell": {"a": 7.857}, "sites": [["Sr", "8a", 0.125, 0.125, 0.125], ["Pd", "16d", 0.5, 0.5, 0.5]], "relaxed_in": "r²SCAN", "starting_structure": "a measured one from the Crystallography Open Database"}, "values": {"unscreened_plasma_energy_of_free_electrons_eV": 2.88, "lowest_plasmon_eV": 8.02, "interband_onset_eV": null, "reflectance_percent": {"450 nm": 46, "550 nm": 61, "633 nm": 57, "650 nm": 56}, "permittivity_at_633_nm": {"ε1": -0.84, "ε2": 24}, "dip_in_reflectance": {"wavelength_nm": 700, "reflectance_percent": 54}, "interband_ε2": {"0.5 eV": 26, "0.75 eV": 25, "1 eV": 28, "1.25 eV": 29, "1.5 eV": 30, "2 eV": 23, "3 eV": 9.8, "5 eV": 5.5}, "plasmonic_quality_−ε1/ε2_at_633_nm": 0.04, "colour_CIELAB": {"L*": 81, "a*": -5, "b*": 12, "C*": 13}, "sunlight_absorbed_by_an_opaque_piece_percent": 45, "daylight_through_a_10_nm_film_percent": 25, "absorption_of_a_small_sphere_in_water_um2_per_um3": {"400 to 700 nm": 20, "700 to 1350 nm": 4.6}, "mean_interband_ε2_from_800_to_2500_nm": 28}, "ground_state": {"method": "r²SCAN", "program": "dft", "energy_above_hull_meV_per_atom": 0, "magnetic_order": "none"}, "notes_on_the_results": {"notes": ["The mean ε₁ first rises through zero at 0.40 eV, but with an ε₂ of 32 that is too damped to count as a plasmon. The lowest zero that is sharp, or has little loss, is the plasmon at 8.02 eV.", "Up to 8 eV, the mean ε₂ of the transitions between bands has a local peak of 36 at 1.4 eV. It is already over 1 at 0.3 eV, the lowest energy that is looked at, so no onset is given. A clear window, in which it stays under 1 just above the plasmon, is looked for only where the plasmon lies under 5 eV.", "Between 0.5 and 5 eV, a small sphere of it in water absorbs with its most prominent peak at 4.40 eV, where its cross-section for each volume is 70 μm² per μm³ and ε is −1.3 + 5.8i. By 5 eV that cross-section has risen further, to 92. The sphere's plasmon needs ε₁ near −3.5 and a small ε₂."]}, "run_times": {"this_property": ["r²SCAN single point with independent-particle optics (6 atoms, 8×8×8 k-mesh, 66 empty bands): 4.8 min on 4 vCPUs (Intel Xeon)."]}}